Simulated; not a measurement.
{"subject": "Segregation of Sn to the coherent interface of Ir(111) with Ru(0001)", "series": ["Guests at the coherent interface of Ir(111) with Ru(0001), in which the guest changes", "Sn at the interfaces of Ir (fcc), in which the other material or the faces that meet changes"], "method": "Plane-wave PAW r²SCAN, at a cutoff of 570 eV, with no spin–orbit coupling, zero-point energy or entropy. The periodic cell has 120 sites and one guest for every 0.77 nm² of the interface, 9.4 Å from its images. Its size is fixed, and its second interface, whose atoms are held, is 13.3 Å away across the Ir. The learned potential PET-MAD proposed forms at the interface from 16 starts. r²SCAN relaxed 2 of those forms, mostly the likeliest to be lowest. The perfect crystal, in a cell of 108 sites, was searched likewise. The starts had the guest both on sites and in holes, and an atom that it replaces goes to the perfect crystal. A guest beside a vacancy wasn't tried, and a large one may lie lower there. Nor was it tried on the sites of the Ru or inside that, where it may lie lower. Relaxations ran to 0.015 eV/Å, looser than the program's default, on 6 k-points with a Gaussian smearing of 0.25 eV. Each energy is a single point on 36 k-points, at a smearing of 0.15 eV, with a search for lower electronic states, extrapolated to no smearing. In those the program solves a few k-points and interpolates to the rest, which isn't its default, and the search's trials take a coarser mesh. The other cells' meshes are about as dense. The other methods are such single points on r²SCAN's lowest structures, scaled to their own volume of Ir: PBEsol (360 eV, lengths × 0.9959) and RPBE (360 eV, lengths × 1.011). Neighbours are an element's atoms up to 1.25 times as far as its nearest. A segregation energy is a form's energy less that of the guest's lowest form in the perfect crystal, so a negative one means that the interface binds it. Whether the guest would dissolve or precipitate isn't tested.", "known_errors": "In our tests on 6 cases at interfaces, twice the area moved the lowest segregation energy by 0.04 eV on average (8% of the mean size, and at most 0.11 eV), and the change in the work of separation by 0.07 eV on average (8% of the mean size, and at most 0.18 eV). Harder searches on other potentials found a form over 0.05 eV lower, in the bulk or at the interface, in none of 20 random cases, and on the faces in 4 of 20. None of those tests had a compound wire or SiO2. ", "lab_check": "Too few measurements could be compared to pass or fail our segregation energies at interfaces. Against the only one, a loosely measured enthalpy at Al's interface with Al₂O₃, r²SCAN bound the guest too weakly, by 57% of the measured size.", "clean_interface": {"method": "r²SCAN", "surface_cells_of_wire_and_partner": [1, 1], "angle_between_their_shortest_lattice_vectors_deg": 0.0, "wire_strain_percent": 0, "partner_principal_strains_percent": [0.5, 0.5], "wire_thickness_A": 13.3, "partner_thickness_A": 8.5, "wire_atoms_in_a_full_layer": 12, "wire_atoms_added_at_the_interface": 0, "wires_outer_layers": [{"atoms": 12, "spacing_from_the_partners_first_layer_A": 2.17}], "pairs_across_the_interface": {"Ir-Ru": {"shortest_A": 2.68, "within_3.44_A": {"pairs_per_nm2": 46.9, "mean_A": 2.68}}}, "work_of_separation_J_m2": 5.48, "work_of_parting_one_layer_within_the_wire_J_m2": 4.76, "found_by": "learned potentials' searches over translations and the number of the wire's atoms, with the lowest forms relaxed in r²SCAN. The orientation and termination were chosen, and the interface was kept sharp."}, "in_the_perfect_crystal": [{"form": "in place of Ir", "r²SCAN": {"site_without_the_guest": {"neighbours": "12 Ir at a mean 2.72 Å", "Voronoi_volume_A3": 14.2}, "guest_to_neighbours_A": {"Ir": [2.76, 2.76, 2.76, 2.76, 2.76, 2.76, 2.76, 2.76, 2.76, 2.76, 2.76, 2.76]}, "guest_Voronoi_volume_A3": 14.9, "largest_move_of_the_host_A": 0.04, "guest_Bader_charge_e": 1.2}}], "at_the_interface": [{"form": "in place of Ir, 3.3 Å from the plane", "such_places_per_nm2": 15.62, "r²SCAN": {"site_without_the_guest": {"neighbours": "12 Ir at a mean 2.72 Å", "Voronoi_volume_A3": 14.3}, "guest_to_neighbours_A": {"Ir": [2.75, 2.75, 2.75, 2.75, 2.75, 2.75, 2.78, 2.78, 2.78, 2.78, 2.78, 2.78]}, "guest_Voronoi_volume_A3": 15.0, "largest_move_of_the_host_A": 0.06, "guest_Bader_charge_e": 1.17, "segregation_energy_eV": -0.04}}, {"form": "in place of Ir, 1.1 Å from the plane", "such_places_per_nm2": 15.62, "r²SCAN": {"site_without_the_guest": {"neighbours": "3 Ru at a mean 2.68 Å and 9 Ir at a mean 2.73 Å", "Voronoi_volume_A3": 14.1}, "guest_to_neighbours_A": {"Ru": [2.75, 2.75, 2.75], "Ir": [2.77, 2.77, 2.77, 2.77, 2.77, 2.77, 2.77, 2.77, 2.77]}, "guest_Voronoi_volume_A3": 14.9, "largest_move_of_the_host_A": 0.05, "guest_Bader_charge_e": 1.04, "segregation_energy_eV": 0.2}}], "lowest_form": {"segregation_energy_eV": {"r²SCAN": -0.04, "PBEsol": -0.05, "RPBE": -0.04}, "agreement": "In r²SCAN, PBEsol and RPBE the value is within 0.05 eV of zero."}, "cohesion": {"method": "The cell is parted between its two materials by 13 Å of vacuum, with a dipole correction, and relaxed. The change in the work of separation is the guest's energy on the faces less that in its lowest form at the interface (Rice and Wang's measure), so a positive one strengthens it and a negative one embrittles it. This is ideal brittle parting, with no plasticity, and it matters only as far as the guest gathers there. r²SCAN relaxed 7 of the potential's forms on the faces. The two materials stay joined at the cell's second interface.", "lab_check": "This sort missed its lab check, of the sign of a guest's effect on adhesion. With the guest in the lowest form that counted on either face, r²SCAN (in some cases r²SCAN+rVV10) had the right sign in 12 of 13 cases where it lowers a measured adhesion, and in 6 of 11 where it raises one (3 of 11 before we found values on oxides' faces unsound, and stopped counting them). With the guest kept on the wire's face those were 9 of 13 and 9 of 11. Most of the measurements are loose, and a bare face can be far more reactive than a real one.", "doubts": ["Some of these results are doubtful; see the notes after them."], "with_the_guest_on_the_face_of_the_wire": {"form": "added, 2.2 Å beyond the outermost plane of the face of Ir", "r²SCAN": {"guest_to_neighbours_A": {"Ir": [2.7, 2.7, 2.7]}, "largest_move_of_the_host_A": 0.06, "guest_Bader_charge_e": 0.67, "change_in_work_function_eV": -0.46, "segregation_energy_eV": -2.1}, "change_in_work_of_separation_eV_per_guest": {"r²SCAN": -2.07, "PBEsol": -2.1, "RPBE": -2.09}, "at_this_coverage": {"r²SCAN": {"J_m2": -0.43, "percent_of_the_clean_work": -7.9}}, "agreement": "The methods agree on the sign. In r²SCAN, PBEsol and RPBE it lowers the work of separation of the interface. They span 0.03 eV, or 1% of the largest."}, "with_the_guest_on_the_face_of_the_other_material": {"form": "added, 2.1 Å beyond the outermost plane of the face of Ru", "r²SCAN": {"guest_to_neighbours_A": {"Ru": [2.69, 2.69, 2.69]}, "largest_move_of_the_host_A": 0.1, "guest_Bader_charge_e": 0.33, "change_in_work_function_eV": -0.16, "segregation_energy_eV": -1.78}, "change_in_work_of_separation_eV_per_guest": {"r²SCAN": -1.74, "PBEsol": -1.83, "RPBE": -1.78}, "at_this_coverage": {"r²SCAN": {"J_m2": -0.36, "percent_of_the_clean_work": -6.6}}, "agreement": "The methods agree on the sign. In r²SCAN, PBEsol and RPBE it lowers the work of this parting, which isn't the easiest. They span 0.09 eV, or 5% of the largest."}, "notes_on_the_results": {"doubts": ["The clean Ir parts more easily within itself, so this isn't where the joint would break, and its own atoms may also gain by staying on the other face."]}}, "structure": {"about": "The lowest form at the interface, relaxed in r²SCAN, in Å, from the guest outwards. The interface is normal to z.", "cell": [[8.156, 4.709, 0.0], [-8.156, 4.709, 0.0], [0.0, 0.0, 21.83]], "atoms": "Sn 0.00 0.00 0.00; Ir -1.38 2.39 -0.02; Ir 1.38 2.39 -0.02; Ir -2.75 0.00 -0.02; Ir 2.75 0.00 -0.02; Ir 1.38 -2.38 -0.02; Ir -1.38 -2.38 -0.02; Ir 1.38 0.80 -2.27; Ir -1.38 0.80 -2.28; Ir 0.00 -1.59 -2.28; Ir 0.00 1.60 2.28; Ir 1.39 -0.80 2.28; Ir -1.39 -0.80 2.28; Ir -2.71 1.57 2.23; Ir 0.00 -3.13 2.23; Ir 2.71 1.57 2.23; Ir 0.00 3.13 -2.24; Ir -2.71 -1.57 -2.24; Ir 2.71 -1.57 -2.24; Ru 1.36 0.79 4.42; Ru -1.37 0.79 4.41; Ru 0.00 -1.58 4.41; Ir -4.08 2.35 -0.02; Ir 0.00 -4.71 -0.02; Ir 4.08 2.35 -0.02; Ir -4.08 -0.79 2.23; Ir 4.08 -0.79 2.23; Ir 4.08 0.79 -2.24; Ir -4.08 0.79 -2.24; Ir -1.36 -0.78 -4.46; Ir 0.00 1.57 -4.46; Ir 1.36 -0.78 -4.46; Ru 0.00 3.14 4.42; Ru 2.72 -1.57 4.42; Ru -2.73 -1.57 4.42; Ir 5.44 0.00 -0.02; Ir -5.44 0.00 -0.02; Ir -2.73 1.58 -4.48; Ir 0.00 -3.15 -4.48; Ir 2.73 1.58 -4.48; Ru 2.71 3.14 4.40; Ru 4.07 0.78 4.40; Ru -2.72 3.14 4.40; Ru 1.36 -3.92 4.40; Ru -4.08 0.78 4.40; Ru -1.36 -3.92 4.40; Ir -5.43 1.57 2.23; Ir 5.43 1.57 2.23; Ir 5.43 -1.57 -2.24; Ir -5.43 -1.57 -2.24; Ir -4.07 -0.78 -4.46; Ir -2.71 -3.14 -4.46; Ir -1.36 3.92 -4.46; Ir 2.71 -3.14 -4.46; Ir 1.36 3.92 -4.46; Ir 4.08 -0.78 -4.46; Ir 0.00 0.00 -6.67; Ru 0.00 1.57 6.52; Ru 1.36 -0.79 6.52; Ru -1.36 -0.79 6.52; Ir -6.80 -0.78 2.23; Ir 6.80 -0.78 2.23; Ir 6.80 0.78 -2.24; Ir -6.80 0.78 -2.24; Ir -2.72 0.00 -6.68; Ir -1.36 -2.35 -6.68; Ir 2.72 0.00 -6.68; Ir 1.36 2.35 -6.68; Ir -1.36 2.36 -6.68; Ir 1.36 -2.35 -6.68; Ru 2.72 1.57 6.51; Ru -2.72 1.57 6.52; Ru 0.00 -3.14 6.52; Ru 4.08 -0.79 6.51; Ru -4.08 -0.79 6.51; Ir -4.08 2.35 -6.67; Ir 0.00 -4.71 -6.67; Ir 4.08 2.35 -6.67; Ir -5.44 0.00 -6.67; Ir 5.44 0.00 -6.67; Ru 5.43 1.57 6.51; Ru -5.44 1.57 6.51; Ru 1.36 0.78 8.63; Ru -1.36 0.78 8.63; Ru 0.00 -1.57 8.63; Ir -1.36 0.78 -8.92; Ir 1.36 0.78 -8.92; Ir 0.00 -1.57 -8.92; Ru 0.00 3.14 8.63; Ru 2.72 -1.57 8.63; Ru -2.72 -1.57 8.63; Ru 6.80 -0.78 6.51; Ru -6.80 -0.78 6.51; Ir -2.72 -1.57 -8.92; Ir 0.00 3.14 -8.92; Ir 2.72 -1.57 -8.92; Ru 2.72 3.14 8.63; Ru 4.08 0.78 8.63; Ru -4.08 0.78 8.63; Ir 4.08 0.78 -8.92; Ir 2.72 3.14 -8.92; Ir -4.08 0.78 -8.92; Ru 5.44 -1.57 8.63; Ir 5.44 -1.57 -8.92; Ru 0.00 1.57 10.74; Ru -1.36 -0.78 10.74; Ru 1.36 -0.78 10.74; Ru 6.79 0.78 8.63; Ru -6.80 0.78 8.63; Ru -2.72 1.57 10.74; Ru 2.72 1.57 10.74; Ru 0.00 -3.14 10.74; Ir -6.80 0.78 -8.92; Ir 6.80 0.78 -8.92; Ru 4.08 -0.78 10.74; Ru -4.08 -0.78 10.74; Ru -5.44 1.57 10.74; Ru 5.44 1.57 10.74; Ru -6.80 -0.78 10.74; Ru 6.80 -0.78 10.74"}, "run_times": ["relaxations with the learned potential PET-MAD, which propose the guest's sites, 3 runs (108 to 120 atoms): 135 to 154 s each on 16 vCPUs (AMD EPYC, Intel Xeon).", "r²SCAN relaxation, 8 runs (108 to 120 atoms): 135 to 629 s each on 8 vCPUs (AMD EPYC, Intel Xeon).", "r²SCAN single point, with a search for lower electronic states, in the DFT code, 4 runs (108 to 120 atoms): 302 to 1,262 s each on 16 vCPUs (AMD EPYC, Intel Xeon, Intel Xeon 6975P-C).", "r²SCAN single point, with a search for lower electronic states, in the DFT code, 2 runs (108 to 120 atoms): 38 to 90 s each on one H200.", "PBEsol stresses of the perfect crystal, for its lattice, in the DFT code (1 atoms): 5 s on 16 vCPUs (AMD EPYC).", "PBEsol single point, with a search for lower electronic states, in the DFT code, 2 runs (108 atoms): 196 to 198 s each on 8 vCPUs (AMD EPYC).", "RPBE stresses of the perfect crystal, for its lattice, in the DFT code (1 atoms): 5 s on 16 vCPUs (AMD EPYC).", "RPBE single point, with a search for lower electronic states, in the DFT code, 2 runs (108 atoms): 175 to 249 s each on 8 vCPUs (AMD EPYC).", "PBEsol single point, with a search for lower electronic states, in the DFT code, 2 runs (120 atoms): 367 to 502 s each on 16 vCPUs (Intel Xeon).", "RPBE single point, with a search for lower electronic states, in the DFT code, 2 runs (120 atoms): 327 to 449 s each on 16 vCPUs (AMD EPYC, AMD EPYC 9755).", "r²SCAN relaxation (120 atoms): 16 s on one H200.", "r²SCAN relaxation, 8 runs (120 to 121 atoms): 19 to 27 s each on one H100.", "r²SCAN single point, with a search for lower electronic states, in the DFT code, 4 runs (120 to 121 atoms): 97 to 106 s each on one H100.", "PBEsol single point, with a search for lower electronic states, in the DFT code, 4 runs (120 to 121 atoms): 30 to 49 s each on one H100.", "RPBE single point, with a search for lower electronic states, in the DFT code, 4 runs (120 to 121 atoms): 33 to 34 s each on one H100."]}